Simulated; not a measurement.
{"formula": "MgTiPdIn", "space_group": "P4mm", "property": "magnetic moments under pressure", "method": {"name": "r²SCAN, from cells of slightly less and more volume with the shape and atoms relaxed, at 0 K", "program": "dft", "known_error": "In our tests of r²SCAN on three strongly magnetic metals, the net moment's fall with pressure was within 12% of the measured one in two of them, but three times too small in YFe₂, and in 29 crystals whose d ln m/d ln V was 1 or more, another meta-GGA found no magnetic order in half, and typically differed by a factor of two in the rest."}, "notes": ["The remaining notes are on the crystal's structure and ground state.", "r²SCAN can give a metal moments that are too large, or that the real one lacks, and can choose the wrong order."], "caution": "The crystal's structure or ground state is in some doubt; see the notes after the results.", "structure": {"cell": {"a": 3.059, "c": 7.768}, "sites": [["Mg", "1a", 0, 0, 0], ["Ti", "1a", 0, 0, 0.429], ["Pd", "1b", 0.5, 0.5, 0.2167], ["In", "1b", 0.5, 0.5, 0.7004]], "relaxed_in": "r²SCAN", "starting_structure": "a calculated one from the Alexandria database"}, "values": {"log_moment_slope_with_log_volume": 0.43, "hydrostatic_bulk_modulus_GPa": 85.2}, "ground_state": {"method": "r²SCAN", "program": "dft", "energy_above_hull_meV_per_atom": 66, "magnetic_order": "ferromagnetic", "kind_of_order_is_decided_in_this_method": false}, "notes_on_the_results": {"notes": ["With 2% less and more volume (steps of 0.02 in ln V), and the shape and atoms relaxed, in the same magnetic order, the pressure changes by +1.79 and −1.62 GPa, which is a bulk modulus of 85.2 GPa. Each 1% of volume changes a by 0.29% and c by 0.42%.", "The integral of the spin density's size, which is 0.29 μB per atom, changes by −0.88% when squeezed and by +0.85% when stretched, so d ln m/d ln V is 0.43. The net moment changes by −0.008 and +0.007 μB per formula unit.", "The remaining notes are on the crystal's structure and ground state.", "The magnetic order is undecided, since the lowest states are too close to rank with confidence."]}, "run_times": {"this_property": ["r²SCAN relaxation in a fixed cell, 7 runs (4 atoms, 2,700 k-points, spin-polarised): from 10 s (1 step) to 27 s (4 steps) on 16 vCPUs (AMD EPYC), summing to 1.9 min."]}}